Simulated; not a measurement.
{"formula": "SrMgIn2Ga2", "space_group": "P-3m1", "property": "optical response and colour of a metal", "method": {"name": "r²SCAN", "program": "dft", "known_error": "In our tests on 21 metals, its reflectance near 633 nm missed the measured one by 4 percentage points in the median, but by 19 to 28 in copper, TiN and AuAl₂, and in an earlier test by 38 in VN."}, "notes": ["The spectrum is that of independent particles, without local fields or spin–orbit coupling. The free electrons' damping isn't calculated, but taken as 0.1 eV. The transitions between bands are smeared by 0.1 eV, and their lifetimes, which would smooth peaks and dips, are left out.", "A reflectance is a flat surface's at normal incidence, and the colour is that of its mirror reflection in daylight. They and ε are means over polarisations. The film is free-standing and has that mean ε, and the sunlight is AM1.5G. The sphere is far smaller than the wavelength, and a value for a range is a mean over photon energy.", "The lowest plasmon is taken as the first energy at which ε₁ rises through zero with an ε₂ under 2, or under 5 if that zero is sharp. The strongest peak of energy loss can lie far higher. Over 8 eV ε₁ often grazes zero, so the plasmon can be many eV wide, and another zero could have counted. Its energy hasn't been tested against measurement."], "structure": {"cell": {"a": 4.816, "c": 7.285}, "sites": [["Sr", "1a", 0, 0, 0], ["Mg", "1b", 0, 0, 0.5], ["In", "2d", "1/3", "2/3", 0.2979], ["Ga", "2d", "1/3", "2/3", 0.7094]], "relaxed_in": "r²SCAN", "starting_structure": "a calculated one from the Alexandria database"}, "values": {"unscreened_plasma_energy_of_free_electrons_eV": 6.32, "least_unscreened_plasma_energy_over_polarisations_eV": 4.64, "polarisation_of_plasmon_and_onset": "across c", "lowest_plasmon_eV": 11.73, "interband_onset_eV": null, "reflectance_percent": {"450 nm": 72, "550 nm": 68, "633 nm": 70, "650 nm": 69}, "permittivity_at_633_nm": {"ε1": -16, "ε2": 28}, "interband_ε2": {"0.5 eV": 33, "0.75 eV": 29, "1 eV": 45, "1.25 eV": 29, "1.5 eV": 25, "2 eV": 26, "3 eV": 9.4, "5 eV": 5.3}, "plasmonic_quality_−ε1/ε2_at_633_nm": 0.55, "colour_CIELAB": {"L*": 87, "a*": 2, "b*": -2, "C*": 3}, "sunlight_absorbed_by_an_opaque_piece_percent": 29, "daylight_through_a_10_nm_film_percent": 18, "width_of_hyperbolic_range_eV": 0.0, "absorption_of_a_small_sphere_in_water_um2_per_um3": {"400 to 700 nm": 11, "700 to 1350 nm": 3.9}, "mean_interband_ε2_from_800_to_2500_nm": 32}, "ground_state": {"method": "r²SCAN", "program": "dft", "energy_above_hull_meV_per_atom": 88, "magnetic_order": "none"}, "notes_on_the_results": {"notes": ["The free electrons' plasma energy is 6.32 eV (7.0 across c and 4.6 along c). The plasmon is given for light polarised across c, where the crystal conducts best. With the transitions between bands, the lowest plasmon lies at 11.73 eV, where that polarisation's ε₁ rises through zero and ε₂, with the free electrons' part, is 0.14.", "Up to 8 eV, the mean ε₂ of the transitions between bands has a local peak of 45 at 1.0 eV. For light polarised across c, the ε₂ of the transitions between bands is already over 1 at 0.3 eV, the lowest energy that is looked at, so no onset is given. A clear window, in which it stays under 1 just above the plasmon, is looked for only where the plasmon lies under 5 eV.", "At 633 nm, by axis, ε is −20 + 30i across c and −7.2 + 24i along c. Depending on the polarisation, it reflects 73% across c and 63% along c, a contrast of 11 points by the unrounded values.", "The absorption of a small sphere of it in water has no strong, clear peak between 0.5 and 5 eV, but rises to 105 μm² per μm³ by 5 eV. The sphere's plasmon needs ε₁ near −3.5 and a small ε₂.", "From 1.27 eV to 1.68 eV, ε₁ is negative for one polarisation and positive for another, and that is the widest of several such stretches. But to count as hyperbolic it has to be larger in size than ε₂ in both, and no such range is 0.05 eV wide. Within that stretch it comes nearest at 1.48 eV, where ε is −20 + 27i across c and 11 + 23i along c."]}, "run_times": {"this_property": ["r²SCAN single point with independent-particle optics (6 atoms, 450 k-points, 84 bands, k·p interpolation between the k-points): 56 s on 4 vCPUs (AMD EPYC)."]}}